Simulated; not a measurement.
{"formula": "SrCa3La2Sb2O12", "space_group": "P1", "property": "orbital make-up of the electronic states", "method": {"name": "r²SCAN, with Löwdin's projections of the states", "program": "our DFT code", "known_error": "In our tests on 61 crystals, our DFT code and VASP agreed within 0.05 eV on a centre and 1 point on a share nine times in ten, but another choice of orbitals often changes a share by 10 to 60% of itself, and typically moves a centre by 0.1 eV, or by 0.3 for an early metal's d and 0.7 for a metal's p."}, "notes": ["Our DFT code projects the states on free atoms' orbitals, made orthogonal by Löwdin's method, and our own script averages over energy, so counts and shares are approximate.", "A shell's centre is the mean energy of the middle 80% of its filled states, over all its element's atoms, and its marks are the means around their 10% and 90% points. Its count includes its share of the bonds, so a formally empty shell has one too.", "What a shell has below the lowest energy that is counted, as in the 2s bands of N, O and F, is left out, so its count can be short.", "Energies are from the valence-band top, and states are counted down to −12 eV, or −17 for Sb 5s. A shell may have gaps between its marks, so its centre is a mean and needn't be a level. Weight in a distant band can pull a mark far out, and the centre too.", "The shares of the highest filled and the lowest empty state are means over any states that are degenerate with them. Those within 0.3 eV can differ, since a flatter band nearby can outweigh that state.", "The empty d shells of Sr and Ca are projected on for the shares, and not for the counts.", "The d shells of Sr, Ca and La are wide enough to take in part of the neighbours' states, so their weight in the filled states can be too high.", "The f shell of La is empty in the free atom, so its count is mixed in from other states, and its weight in the filled states depends much on the projection.", "r²SCAN puts the empty f levels of La too low, so their share of the lowest empty states can be too high.", "These states are calculated without spin–orbit coupling, which would split Sb 5p.", "The remaining notes are on the crystal's structure and ground state.", "The gap in r²SCAN is typically 20 to 30% too narrow, by our tests."], "caution": "Some of these results are doubtful; see the notes after them.", "structure": {"cell": {"a": 5.719, "b": 5.911, "c": 8.215, "alpha": 90.05, "beta": 90.09, "gamma": 90.08}, "sites": [["Sr", "1a", 0.0003, -0.0008, 0.0018], ["Ca", "1a", 0.4883, 0.9548, 0.7495], ["Ca", "1a", 0.5005, 0.4031, 0.5016], ["Ca", "1a", 0.9864, 0.4476, 0.2534], ["La", "1a", 0.4722, 0.5019, -0.0004], ["La", "1a", 0.9754, 0.8988, 0.4981], ["Sb", "1a", 0.4854, 0.9536, 0.2541], ["Sb", "1a", 0.9897, 0.4506, 0.7476], ["O", "1a", 0.1005, 0.4926, 0.5199], ["O", "1a", 0.1749, 0.7249, 0.8073], ["O", "1a", 0.2042, 0.7662, 0.2124], ["O", "1a", 0.2703, 0.2682, 0.8039], ["O", "1a", 0.314, 0.2365, 0.1923], ["O", "1a", 0.3811, 1.0058, 0.4827], ["O", "1a", 0.5756, 0.9071, 0.0221], ["O", "1a", 0.6663, 0.6747, 0.3161], ["O", "1a", 0.7103, 0.6369, 0.6944], ["O", "1a", 0.7704, 0.1334, 0.3021], ["O", "1a", 0.8131, 0.1709, 0.6892], ["O", "1a", 0.8798, 0.4209, 0.9792]], "relaxed_in": "r²SCAN", "starting_structure": "a calculated one from the Materials Project"}, "values": {"filled_shells": {"La 5d": {"electrons_per_atom": 1.2, "centre_eV": -2.02, "lower_mark_eV": -3.9, "upper_mark_eV": -0.8}, "La 4f": {"electrons_per_atom": 0.2, "centre_eV": -1.22, "lower_mark_eV": -3.4, "upper_mark_eV": -0.3}, "Sb 5s": {"electrons_per_atom": 0.7, "centre_eV": -6.97, "lower_mark_eV": -8.0, "upper_mark_eV": -6.9}, "Sb 5p": {"electrons_per_atom": 1.0, "centre_eV": -3.81, "lower_mark_eV": -4.1, "upper_mark_eV": -3.4}, "O 2p": {"electrons_per_atom": 5.1, "centre_eV": -1.52, "lower_mark_eV": -4.0, "upper_mark_eV": -0.4}}, "shares_within_0.3_eV_of_the_valence_band_top_percent": {"O 2p": 94, "Ca 3d": 1, "La 5d": 1, "La 4f": 1, "Sr 4d": 1, "the rest": 3}, "shares_within_0.3_eV_of_the_conduction_band_bottom_percent": {"Sb 5s": 19, "O 2p": 19, "La 4f": 16, "La 5d": 3, "Ca 3d": 2, "the rest": 40}, "shares_of_the_highest_filled_state_percent": {"O 2p": 95, "Ca 3d": 1, "La 5d": 1, "the rest": 3}, "shares_of_the_lowest_empty_state_percent": {"O 2p": 17, "Sb 5s": 17, "La 4f": 9, "the rest": 55}}, "ground_state": {"method": "r²SCAN", "program": "our DFT code", "energy_above_hull_meV_per_atom": 0, "magnetic_order": "none"}, "notes_on_the_results": {"notes": ["The rest of the states lies in shells that aren't named, such as most elements' outer s, or in no orbital, as between the atoms. At the conduction-band bottom it is so large that the named shells are a poor description. Most metals' empty p shells aren't projected on, so their neighbours' counts and shares take in part of that weight."]}, "run_times": {"this_property": ["Our DFT code, r²SCAN single point with density of states, 2 runs (20 atoms, 75 k-points, 700-point k-mesh for the density of states): 2.4 to 2.5 min each on 16 vCPUs (AMD EPYC).", "Of these, the runs added for the analysis of the shells (methods run: r²SCAN) used 38 vCPU-minutes.", "Of these, the runs added for the analysis of the band edges (methods run: r²SCAN) used 41 vCPU-minutes.", "A calculation may also rest on runs that weren't added for it."]}}